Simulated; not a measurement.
{"capacitor": "A film of wurtzite ZnO (0001), 8 cation planes thick, at the polar bulk's lattice, between N-ended TaN(111) electrodes", "model": "It's a periodic stack at 0 K, which starts as one domain with abrupt, coherent interfaces, though the search may move their outermost anions. One slab of the electrode joins the film's top to the next image's bottom, which shorts the capacitor. The cell's area is 9.0 Å², each plane has 1 of the film's cations, and the electrodes are strained onto it. Unless a change is named, the film starts stoichiometric, in whole bilayers. Polarisation is counted from the flat, layered form's, so it points to the metal-polar face.", "method": "Plane-wave PAW DFT in VASP 6.6.1 at 520 eV, with 14 irreducible k-points, Gaussian smearing of 0.15 eV and no spin. For each face the learned potential PET-MAD proposed structures, from a basin-hopping search of the registry and the outermost atoms' places, at one orientation of the electrode. Where it found several low ones, they were ranked by three DFT steps each, in a film of 6 cation planes whose middle was held as in the bulk. The whole stack's atoms and its third cell vector were then relaxed in r²SCAN+rVV10, with PET-MAD proposing the steps. Every other method is a single point on that structure. A barrier is the distance from the Fermi level to the film's band edge, extrapolated to its outermost cations along the straight line of the electrostatic potential at its middle's atoms, whose slope is the field. In a polar (001) fluorite that line is fitted with a tail from each face, which falls to 31% a plane, so its field is the one that the middle would have without the faces' distortions. r²SCAN+rVV10's edges are those of a crystal that repeats the film's middle, on a Γ-centred mesh and without spin–orbit coupling. Each other method's edges are those, moved by its difference from r²SCAN+rVV10 in the bulk. r²SCAN+rVV10, PBEsol, LDA and RPBE, whose gaps are too small, are each self-consistent in the whole stack. The values with HSE06's edges keep r²SCAN+rVV10's potential and Fermi level in the stack. The polarisation is the Berry phase of the crystal that repeats the middle, and the displacement field adds the electrons' response to the film's field, by PBEsol's optical permittivity. A layer's offset is null where it lacks a fifth or more of the bulk's anions. A contact is a pair within 1.2 times the sum of its covalent radii, and isn't a bond where anions lie between two metals.", "known_errors": "These ideal interfaces miss our marks against measured ones, which are rough, oxidised and full of defects. Our 52 barriers with HSE06's edges are a mean of 0.6 eV (28%) off, counting three that we couldn't calculate as wholly wrong, and their changes between electrodes 0.47 eV (94%), with 71% of signs right. In GaN the Fermi level always came out too near the valence band, by up to 1.2 eV. In our own tests, HSE06 in the whole stack differed from its edges alone by a mean of 0.15 eV, and by up to 0.7 (25%). An electrode twice as thick moved two stacks' barriers by up to 0.07 eV (3%), and Quantum ESPRESSO matched VASP's PBEsol barriers to a mean of 0.01 eV (under 1%). The barriers' changes on switching also miss our mark. Eight are a mean of 0.7 eV (130%) from measured ones, which is worse than guessing no change. SrRuO₃'s screening length on BaTiO₃ is 2.1 and 3.4 times two measured ones. An electrode twice as thick moved two stacks' changes by 0.05 eV (14 and 10%). Faces of nearly the same energy can have very different barriers, and the search can miss a lower one. Between HfO₂, Hf₀.₅Zr₀.₅O₂ and ZrO₂ on one electrode, beyond the usual shift between those films, 30% of the barriers differed by over 0.25 eV (14% of their mean), and the worst by 2.5 eV, which can reverse the change on switching. So such a difference may come from the face that was found, and not from the film or electrode.", "numerical_checks": "The relaxation took 6 DFT points, and left a largest force of 0.025 eV/Å. A single point with spin ended with no moment over 0.05 µB. A finer k-mesh moves PBEsol's barriers by up to 0.151 eV (21.4% of its gap), and the voltage across the film from 0.583 to 0.592 V (by 2%).", "doubts": ["Some of these results are doubtful; see the notes after them."], "the_film's_bulk": {"lattice": "stress-free", "atoms_in_its_cell": 4, "that_cell's_r²SCAN+rVV10_edges_A": [3.227, 3.227, 5.199], "angles_deg": [90.0, 90.0, 120.0], "gaps_eV": {"r²SCAN+rVV10": 1.19, "PBEsol": 0.71, "LDA": 0.76, "RPBE": 0.91, "HSE06": 2.55}, "the_polar_phase's_r²SCAN+rVV10_polarisation_across_the_film_uC_per_cm2": 85.2, "its_PBEsol_optical_permittivity": 4.97}, "the_electrodes": {"crystal": "rock-salt TaN", "face": "N-ended TaN(111)", "r²SCAN+rVV10_bulk_a_b_c_A": [4.387, 4.387, 4.387], "principal_strains_to_fit_the_film_percent": [4.0, 4.0], "atomic_planes": 7, "atoms_in_its_first_plane": {"N": 1}}, "on_switching": {"about": "The downward state is the upward one inverted. Each polarity has its own lowest interfaces, so these include any change in their bonding or registry, which a real electrode may not follow. The effective screening length is ε₀ times the barrier's change over the displacement field's, and is negative where that bonding outweighs the imperfect screening.", "either_electrode": {"electron_barrier_with_the_polarisation_pointing_away_less_towards_it_eV": {"r²SCAN+rVV10": -0.7, "PBEsol": -0.58, "LDA": -0.59, "RPBE": -0.65, "the_methods_agree_in_sign": "yes", "PBEsol_on_a_finer_k-mesh": -0.59}, "r²SCAN+rVV10_effective_screening_length_A": -0.035}}, "polarised_upwards": {"outcome": "It stays polar, with 102% of the bulk's polarisation across its middle.", "between_the_outermost_cation_planes_A": 18.21, "upward_field_in_the_film_MV_per_cm": {"r²SCAN+rVV10": 3.9, "PBEsol": 3.2, "LDA": 3.2, "RPBE": 3.5}, "r²SCAN+rVV10_in_the_middle": {"upward_polarisation_of_its_structure_at_no_field_uC_per_cm2": 86.8, "upward_displacement_field_uC_per_cm2": 88.5, "strain_across_the_film_percent": -0.1}, "r²SCAN+rVV10_cation_planes_from_the_bottom": {"height_A": [0.0, 2.61, 5.21, 7.81, 10.4, 13.0, 15.6, 18.21], "cations'_offset_above_their_layer's_anions_A": [0.66, 0.65, 0.64, 0.64, 0.63, 0.63, 0.63, 0.65], "that_offset_in_the_bulk_A": [0.63, 0.63, 0.63, 0.63, 0.63, 0.63, 0.63, 0.63], "states_at_the_Fermi_level_per_eV_and_cation": [0.0077, 0.0067, 0.0071, 0.006, 0.0041, 0.0028, 0.0048, 0.041], "cations'_mean_Bader_charge_e": [1.26, 1.26, 1.26, 1.26, 1.27, 1.27, 1.27, 1.24]}, "r²SCAN+rVV10_interfaces": {"bottom": {"outermost_cations_to_the_electrode's_first_plane_A": 2.58, "that_plane's_buckling_A": 0.0, "outermost_non-metals'_heights_beyond_those_cations_A": {"O": [0.66]}, "contacts_from_the_film_to_the_electrode": [{"pair": "O–Ta", "per_nm2": 11.1, "shortest_and_mean_A": [2.22, 2.22]}, {"pair": "Zn–Ta", "per_nm2": 33.3, "shortest_and_mean_A": [3.43, 3.43]}], "Bader_charge_of_the_electrode's_nearer_half_e_per_nm2": 2.12, "outermost_non-metals'_mean_Bader_charges_e": {"O": -1.27}, "search": "PET-MAD relaxed 192 structures, and DFT tried 2. In J/m² over the chosen one they had 0.00, 0.06 in r²SCAN+rVV10, roughly, and 0.00, 0.05 on PET-MAD."}, "top": {"outermost_cations_to_the_electrode's_first_plane_A": 2.0, "that_plane's_buckling_A": 0.0, "outermost_non-metals'_heights_beyond_those_cations_A": {"O": [-0.65]}, "contacts_from_the_film_to_the_electrode": [{"pair": "Zn–N", "per_nm2": 11.1, "shortest_and_mean_A": [2.0, 2.0]}], "Bader_charge_of_the_electrode's_nearer_half_e_per_nm2": -1.77, "outermost_non-metals'_mean_Bader_charges_e": {"O": -1.26}, "search": "Of 192 structures relaxed on PET-MAD, no other was distinct and low enough to try in DFT."}}, "r²SCAN+rVV10_structure": {"formula": "Zn8O8N4Ta3", "cell_A": [[3.227, 0.0, 0.0], [-1.614, 2.795, 0.0], [-1.63, 0.93, 29.625]], "atoms_x_y_z_A": "N 1.63 0.94 -4.92; Ta 1.62 0.93 -2.88; N -0.01 1.88 -2.58; O 1.62 0.94 -0.66; Zn 0.00 0.01 0.00; O -1.61 2.79 1.96; Zn 1.62 0.93 2.61; O 1.62 0.93 4.57; Zn -1.61 2.79 5.21; O 3.22 0.00 7.17; Zn 1.61 0.94 7.81; O 1.60 0.94 9.77; Zn 3.22 0.00 10.40; O 3.21 0.01 12.37; Zn 1.60 0.94 13.00; O 1.60 0.95 14.96; Zn 3.21 0.01 15.60; O 0.00 0.02 17.56; Zn 1.62 0.95 18.21; N 1.62 0.95 20.22; Ta 0.02 1.88 21.20; N 0.00 0.01 22.43; Ta 1.60 0.94 23.64"}}, "notes_on_the_results": {"doubts": ["In this stack, the bottom electrode's plane 2, counted from the film, slid over the next by 1.9 Å, out of its crystal's stacking.", "In this stack, a finer k-mesh moves PBEsol's barriers by up to 0.151 eV (21.4% of its gap), and the voltage across the film from 0.583 to 0.592 V (by 2%).", "In this stack, in r²SCAN+rVV10 a band edge at a face is past the Fermi level, so carriers have spilled into the film. "]}, "run_times": ["r²SCAN+rVV10 relaxation of the film's bulk crystal in VASP (4 atoms): 208 s on 32 vCPUs (AMD EPYC).", "r²SCAN+rVV10, PBEsol, LDA, RPBE, TASK band edges of the film's bulk crystal in VASP (4 atoms): 60 s on 32 vCPUs (AMD EPYC).", "HSE06 band edges of the film's bulk crystal in VASP (4 atoms): 144 s on 32 vCPUs (AMD EPYC).", "r²SCAN+rVV10 Berry phases and PBEsol optical permittivity of the film's bulk crystal in VASP (4 atoms): 251 s on 32 vCPUs (AMD EPYC).", "r²SCAN+rVV10 relaxation of an electrode's bulk crystal in VASP (8 atoms): 528 s on 16 vCPUs (AMD EPYC).", "search for an interface's structure with the learned potential PET-MAD, 2 runs (15 atoms): 76 to 86 s each on 32 vCPUs (AMD EPYC, Intel Xeon).", "first relaxation of a capacitor with the learned potential PET-MAD, 3 runs (19 to 23 atoms): 10 to 19 s each on 8 vCPUs (AMD EPYC).", "r²SCAN+rVV10 relaxation of a capacitor in VASP, with steps from PET-MAD, 3 runs (19 to 23 atoms): 390 to 540 s each on 32 vCPUs (AMD EPYC, Intel Xeon).", "r²SCAN+rVV10 single point of a capacitor in VASP, with Bader charges by critic2 (23 atoms): 200 s on 32 vCPUs (Intel Xeon).", "PBEsol, LDA, RPBE single points of a capacitor in VASP (23 atoms): 152 s on 32 vCPUs (Intel Xeon).", "PBEsol single point of a capacitor in VASP (23 atoms): 125 s on 32 vCPUs (AMD EPYC).", "r²SCAN+rVV10 single point of a capacitor with spin in VASP (23 atoms): 275 s on 32 vCPUs (Intel Xeon).", "r²SCAN+rVV10 band edges and Berry phase of a crystal that repeats the film's middle in VASP (4 atoms): 48 s on 32 vCPUs (AMD EPYC)."]}